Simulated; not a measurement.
{"defect": "a vacancy of As", "passivant": "H", "place": "0.8 Å into the In₀.₅Ga₀.₅As from interface 1, the (001) interface of In₀.₅Ga₀.₅As under InP", "stack": "In₀.₅Ga₀.₅As on InP(001)", "series": ["the passivants of one As vacancy (at As100, a vacancy of As) in a stack of In₀.₅Ga₀.₅As on InP(001), by the passivant"], "model": "The clean cell has 192 atoms and is 11.8 × 11.8 Å in the plane. It repeats 19 Å of In₀.₅Ga₀.₅As and 16 Å of InP, with no vacuum. The cell is a coherent (001) superlattice of 19 Å of In₀.₅Ga₀.₅As and 16 Å of InP, with InP's r²SCAN lattice constant in the plane (a = 5.907 Å). The In₀.₅Ga₀.₅As is stretched by 0.3%. An alloy is ordered, so that each site's four neighbours have their sublattice's mean composition, and its band edges differ somewhat from a random one's. Both interfaces have In–As bonds. It was built from the ideal lattices, and r²SCAN relaxed its atoms and its period.", "method": "Plane-wave PAW DFT in our DFT code, with waves that fade out about a cutoff of 510 eV and end at 561, the one k-point (¼, ¼, ¼) and 0.01 eV of Gaussian smearing. The meta-GGA r²SCAN and the screened hybrid HSE06 each relaxed all the atoms, at a fixed lattice. The learned potential PET-MAD, which knows no charge, relaxed 70 starts of the bare defect and 44 with the passivant, and proposed their forms. Rough neutral single points, and then the relaxed states' orbitals, suggested which charges could be stable with the Fermi level between about -0.5 and 1.1 eV on HSE06's scale below. No charge past ±4 was tried, nor past ±2 in a cell that differs from the clean one only by an O atom or an added H. r²SCAN relaxed the likeliest forms, and any that were built by rule, with the charge +3, +2, +1, 0, −1, −2, −3 or −4 when bare and +2, +1, 0, −1, −2, −3 or −4 with the passivant. In each charge that the bare defect or the passivated one held, it also relaxed any new form among the lowest two that another learned potential found from those forms and 32 or more distortions. For the bare and the passivated defect that search had two rounds, whose starts and forms are counted together, repeats included. The second had more and other distortions, and handed up to twice as many forms to r²SCAN. Since the first binding energies suggested that the two cells had settled differently, each was then also started from the other's stable states, with the passivant taken out or put in as ions. HSE06 relaxed the lowest of them, and further starts. Each charge's lowest state was then solved again with a free spin and a search for lower electronic states. A charge counts only if it stays at the defect, and its periodic images are removed by this study's own solution of Komsa and Pasquarello's model for layered dielectrics. The single points are only of the charges that HSE06 holds. So small a cell can't show a shallow level. A layer's band edges are calculated apart, in the same functional on a k-mesh, and lined up by the potential at its inner atoms. They are the bulk material's, and lack a thin layer's confinement, though a monolayer's are those of the lone sheet. A crystal's have r²SCAN's shift from spin–orbit coupling, which nothing else has, and a glass's lie in the tails of its bands. No energy has vibrations or temperature.", "known_errors": "Against 10 measured activation energies of H₂'s reaction with dangling bonds and of the H's loss, with zero-point terms, HSE06 was 0.35 eV off on average (16% of their size). That missed our marks, but beat predicting no change between like cases. The others' mean misses were: HISS 0.36 eV (17%), r²SCAN 0.39 eV (18%). At the Si and Ge of a channel, its barriers counted from H₂ in the gas were on average 0.33 eV too low (21%), and its energies to free an H atom 0.48 eV too high (18%). Some of the measured barriers count from H₂ dissolved in the oxide, which could move that first error by 0.1 eV (6%) either way. Those are all in Si, SiGe, SiC or SiO₂, and no other material's, passivant's or step's energy was checked. r²SCAN's anharmonic X–H stretches were on average 2.6% from 12 measured ones, some of them on free surfaces. That failed our check, as it did no better between like cases than predicting no change. Against 10 measured levels of dangling bonds at Si and SiC under SiO₂, HSE06 was 0.58 eV off on average (28% of the gap). That failed our check, as it did no better between like cases than predicting no change. On Si its +1/0 levels were on average 0.31 eV too low (28%), and its 0/−1 levels 0.13 eV too high (12%). On SiC those of a C adatom over a second-layer C, which may not be the measured centre, were 2.01 eV too high (62%). Against 46 measured levels of main-group defects in bulk crystals, placed in the middle of such stacks' channels, HSE06 gave a value for 43, and was 0.13 eV off on average (7% of the gap). That missed our marks, but beat predicting no change between like cases. Against 24 measured levels of transition metals placed likewise, HSE06 was 0.18 eV off on average (13% of the gap). That passed our check. Against 7 measured valence offsets of heterojunctions, HSE06 was 0.12 eV off on average (23% of their size). That missed our marks, but beat predicting no change between like cases. HSE06's isotropic hyperfine couplings were a median of 22% from 9 measured ones. That missed our marks, but beat predicting no change between like cases. This stack's HSE06 barrier for holes from In₀.₅Ga₀.₅As into InP, as a mean over its interfaces, is 0.11 eV (33%) over the median of 3 laboratories' measurements. A 4×4 k-mesh moved r²SCAN's formation energies of seven defects by up to 0.03 eV (about 1%) in a stack on Si that is 12 Å wide, and a Si vacancy's by 0.18 eV (about 5%) in one of 11 Å. The search for forms had one round unless the method says two, and it can miss a lower one, above all in a glass. After one round, a harder search put some charge over 0.1 eV lower in r²SCAN in 18 of 70 random defects, by 0.55 eV on average (19% of those formation energies) and up to 1.3. After two, a third round did so in 8 of 50 others, by 0.47 eV on average (23% of those formation energies) and up to 1.0. A state with fewer than two unpaired electrons had our DFT code's light search for lower electronic states, and its standard one lowered none of 180 such states. In 139 defects, VASP's r²SCAN levels on the same structures differed by 0.02 eV on average (0.8% of the first layer's HSE06 gap). In 73 cases drawn at random, a wider search from another seed found a passivated form over 0.1 eV lower in r²SCAN for 21, by up to 3.44 eV (74% of its binding energy). In 69 cases, VASP's r²SCAN binding energy on the same structures differed by 0.03 eV on average (0.5%).", "notes": ["The lone interstitial: In HSE06's charge +1 it brings the new bond As56–H193.", "At a level outside the gap of In₀.₅Ga₀.₅As, one of the two charges would in time give its carrier to those bands. It stays at the defect here, since this thin cell's gap is wider or its own atoms hold it.", "With the passivant: In charge 0 the atoms ended in different forms in HSE06 and r²SCAN, so part of their difference is one of structure.", "With the passivant: In charge +2 it lies 0.3 Å into the InP from interface 1, the (001) interface of In₀.₅Ga₀.₅As under InP.", "Bare: In a separate study of the same states, a cell of twice the area moved HSE06's level −1/−2 by +0.18 eV (35% of the gap). So the levels aren't converged to better than that."], "conventions": "Edges, levels and orbitals count from each functional's own valence edge of In₀.₅Ga₀.₅As, where that layer comes nearest to the bare defect, though a lone interstitial inside that layer counts from the edge at its own place. A built-in field makes that edge vary with depth, which moves any energy that changes the charge. A binding energy is what it takes to remove the passivant, and a reaction energy is negative where passivation gives energy off. An energy at an edge or at mid-gap has the Fermi level there in In₀.₅Ga₀.₅As, and each defect in its lowest held charge. Atoms keep their numbers in the clean stack, added ones follow those, and z runs across the layers. Each near atom is at its periodic image nearest the defect, so a bond may cross the cell's edge. An IAO charge is an atom's charge in our DFT code's intrinsic atomic orbitals.", "band_edges_eV": {"HSE06": {"In₀.₅Ga₀.₅As": {"valence": 0.0, "conduction": 0.51}, "InP": {"valence": -0.46, "conduction": 0.86}}, "HISS": {"In₀.₅Ga₀.₅As": {"valence": 0.0, "conduction": 0.83}, "InP": {"valence": -0.5, "conduction": 1.2}}, "TASK": {"In₀.₅Ga₀.₅As": {"valence": 0.0, "conduction": 0.82}, "InP": {"valence": -0.47, "conduction": 1.31}}, "r²SCAN": {"In₀.₅Ga₀.₅As": {"valence": 0.0, "conduction": 0.19}, "InP": {"valence": -0.42, "conduction": 0.58}}, "G₀W₀ from HSE06, in the bulk crystal, on HSE06's scale, with no like correction to the defect's levels": {"known_error": "G₀W₀'s edges aren't shown to be better than the hybrids'. It has no vertex terms or vibrations, its gap of Si is 1.41 eV, or 26% over the 1.12 measured at room temperature, and a start from r²SCAN made seven crystals' gaps 6 to 15% narrower.", "In₀.₅Ga₀.₅As": {"valence": -0.54, "conduction": 0.13}, "InP": {"valence": -1.03, "conduction": 0.44}}}, "binding_energy_eV": {"against a free H atom": {"with both in charge +2": {"HSE06": 2.94, "HISS": 3.0, "r²SCAN": 3.0}, "with both in charge +1": {"HSE06": 1.96, "HISS": 2.09, "r²SCAN": 2.04}, "with both in charge 0": {"HSE06": 2.8, "HISS": 2.92, "r²SCAN": 2.86}, "with both in charge −1": {"HSE06": 2.52, "HISS": 2.69, "r²SCAN": 2.62}, "with both in charge −2": {"HSE06": 2.59, "HISS": 2.75, "r²SCAN": 2.68}, "at the valence edge": {"HSE06": 2.44, "HISS": 2.73, "r²SCAN": 2.42}, "at mid-gap": {"HSE06": 2.37, "HISS": 2.47, "r²SCAN": 2.51}, "at the conduction edge": {"HSE06": 2.63, "HISS": 2.89, "r²SCAN": 2.6}}, "against interstitial H, as found at one place 8.9 Å into the In₀.₅Ga₀.₅As": {"at the valence edge, where HSE06 gives that the charge +1": {"HSE06": 0.78, "r²SCAN": 0.88}, "at mid-gap, where HSE06 gives that the charge +1": {"HSE06": 0.97, "r²SCAN": 1.07}, "at the conduction edge, where HSE06 gives that the charge +1": {"HSE06": 1.49, "r²SCAN": 1.25}}}, "reaction_energy_at_mid-gap_eV": {"exchanging atoms with H₂ molecules": {"HSE06": -0.11, "HISS": -0.21, "r²SCAN": -0.18}}, "effect on the gap of In₀.₅Ga₀.₅As": {"bare, it has the charge +1 across the gap, as a fixed charge or an ionised donor; with the passivant, it has a deep level in the gap": ["HSE06", "HISS"], "bare, it has a deep level in the gap; with the passivant, it has a deep level in the gap": ["TASK"], "bare, it has the charge +1 across the gap, as a fixed charge or an ionised donor; with the passivant, it is neutral across the gap": ["r²SCAN"]}, "lowest_held_charges_as_the_Fermi_level_rises_through_that_gap": {"bare": {"HSE06": ["+1"], "HISS": ["+1"], "TASK": ["+1", "−1"], "r²SCAN": ["+1"]}, "passivated": {"HSE06": ["+2", "0"], "HISS": ["+2", "0"], "TASK": ["0", "−1"], "r²SCAN": ["0"]}}, "charge_transition_levels_eV": {"bare": {"+3/+2, which are never the lowest together in HSE06": {"HSE06": -0.04, "HISS": 0.13, "TASK": -0.29, "r²SCAN": -0.31}, "+3/+1": {"HSE06": -0.27, "HISS": -0.07, "TASK": -0.51, "r²SCAN": -0.52}, "+2/+1, which are never the lowest together in HSE06": {"HSE06": -0.5, "HISS": -0.27, "TASK": -0.73, "r²SCAN": -0.73}, "+1/0, which are never the lowest together in HSE06": {"HSE06": 0.69, "HISS": 0.86, "TASK": 0.52, "r²SCAN": 0.45}, "+1/−1": {"HSE06": 0.63, "HISS": 0.86, "TASK": 0.51, "r²SCAN": 0.39}, "0/−1, which are never the lowest together in HSE06": {"HSE06": 0.57, "HISS": 0.86, "TASK": 0.49, "r²SCAN": 0.34}, "−2/−3": {"HSE06": 1.24, "HISS": 1.42, "TASK": 1.23, "r²SCAN": 0.96}}, "passivated": {"+2/+1, which are never the lowest together in HSE06": {"HSE06": 0.48, "HISS": 0.64, "TASK": 0.28, "r²SCAN": 0.23}, "+2/0": {"HSE06": 0.16, "HISS": 0.34, "TASK": -0.01, "r²SCAN": -0.07}, "+1/0, which are never the lowest together in HSE06": {"HSE06": -0.15, "HISS": 0.04, "TASK": -0.3, "r²SCAN": -0.37}, "0/−1": {"HSE06": 0.84, "HISS": 1.09, "TASK": 0.8, "r²SCAN": 0.58}, "−1/−2": {"HSE06": 1.03, "HISS": 1.28, "TASK": 1.08, "r²SCAN": 0.78}}}, "agreement_of_the_functionals": {"spread_of_the_binding_energy_at_mid-gap": "0.14 eV, or 6% of HSE06's binding energy", "all_give_the_reaction_with_the_elements_one_sign": true}, "bare_at_mid-gap_in_HSE06": [{"charge": "+1", "net_spin_moment_mu_B": 0, "atoms": [{"atom": "Ga95", "bonds_angstrom": {"As103": 2.408, "As88": 2.409, "As83": 2.413}, "bond_angles_degrees": [117.3, 119.3, 119.3], "iao_charge": 0.23, "iao_charge_in_the_clean_stack": 0.11}, {"atom": "In107", "bonds_angstrom": {"P118": 2.561, "P115": 2.616, "As101": 2.671}, "bond_angles_degrees": [100.9, 104.6, 105.2], "iao_charge": 0.19, "iao_charge_in_the_clean_stack": 0.28}, {"atom": "In92", "bonds_angstrom": {"As102": 2.65, "As86": 2.701, "As84": 2.702}, "bond_angles_degrees": [99.4, 100.5, 103.0], "iao_charge": 0.16, "iao_charge_in_the_clean_stack": 0.25}, {"atom": "In112", "bonds_angstrom": {"P116": 2.542, "P120": 2.58, "As104": 2.656}, "bond_angles_degrees": [104.9, 107.7, 108.2], "iao_charge": 0.25, "iao_charge_in_the_clean_stack": 0.29}], "distances_across_the_defect_angstrom": {"In107–In92": 3.45, "In92–In112": 3.64, "In107–In112": 3.67, "Ga95–In92": 4.45, "Ga95–In107": 4.59, "Ga95–In112": 4.71}, "largest_move_of_a_host_atom_angstrom": {"within 5 Å": 0.58, "beyond": 0.14}, "localised_orbitals": [{"eV": 0.94, "spin": "both", "filling": 0.0, "share_on_the_near_atoms": 0.62, "largest_shares": {"In92": 0.18, "In112": 0.11, "In107": 0.07, "As86": 0.05}}, {"eV": 1.24, "spin": "both", "filling": 0.0, "share_on_the_near_atoms": 0.62, "largest_shares": {"In112": 0.13, "Ga95": 0.12, "In107": 0.09, "In92": 0.05}}, {"eV": 1.31, "spin": "both", "filling": 0.0, "share_on_the_near_atoms": 0.59, "largest_shares": {"Ga95": 0.12, "In107": 0.12, "In112": 0.06, "In92": 0.05}}], "included_correction_for_periodic_images_eV": 0.04}], "passivated_in_HSE06": [{"charge": "+2", "net_spin_moment_mu_B": 0, "atoms": [{"atom": "H193", "bonds_angstrom": {"In107": 2.041, "In112": 2.042}, "bond_angles_degrees": [142.1], "iao_charge": -0.17}], "new_bonds_angstrom": {"In107–H193": 2.04, "In112–H193": 2.04}, "largest_move_of_a_host_atom_angstrom": {"within 5 Å": 0.59, "beyond": 0.11}, "included_correction_for_periodic_images_eV": 0.1}, {"charge": "+1", "net_spin_moment_mu_B": 1, "atoms": [{"atom": "H193", "bonds_angstrom": {"Ga95": 1.601}, "iao_charge": -0.13}], "new_bonds_angstrom": {"Ga95–H193": 1.6}, "largest_move_of_a_host_atom_angstrom": {"within 5 Å": 0.31, "beyond": 0.09}, "hirshfeld_spins": {"In112": 0.23, "In107": 0.21, "P116": 0.05, "P118": 0.05}, "hyperfine_couplings_MHz": [{"atom": "In112", "isotope": "In-115", "isotropic": 840.0, "principal_values": [769.8, 775.9, 974.4]}, {"atom": "In107", "isotope": "In-115", "isotropic": 777.6, "principal_values": [711.8, 718.3, 902.7]}, {"atom": "Ga95", "isotope": "Ga-69", "isotropic": 265.2, "principal_values": [253.4, 254.6, 287.7]}, {"atom": "P116", "isotope": "P-31", "isotropic": 65.4, "principal_values": [44.7, 46.8, 104.7]}], "localised_orbitals": [{"eV": 0.48, "spin": "down", "filling": 0.0, "share_on_the_near_atoms": 0.59, "largest_shares": {"In112": 0.16, "In107": 0.15, "H193": 0.08, "In92": 0.06}}], "included_correction_for_periodic_images_eV": 0.04}, {"charge": "0", "net_spin_moment_mu_B": 0, "atoms": [{"atom": "H193", "bonds_angstrom": {"Ga95": 1.574}, "iao_charge": -0.13}], "new_bonds_angstrom": {"Ga95–H193": 1.57, "In107–In112": 3.1}, "largest_move_of_a_host_atom_angstrom": {"within 5 Å": 0.57, "beyond": 0.13}, "localised_orbitals": [{"eV": 1.23, "spin": "both", "filling": 0.0, "share_on_the_near_atoms": 0.51, "largest_shares": {"In92": 0.24, "H193": 0.05, "As84": 0.05, "As102": 0.05}}], "included_correction_for_periodic_images_eV": -0.01, "near_atoms_angstrom": {"H193": [0.0, 0.0, 0.0], "Ga95": [1.07, 0.88, -0.74], "In107": [-1.55, 0.36, 2.46], "In92": [-2.03, -2.29, -0.64], "In112": [0.64, -1.85, 2.45], "As83": [-0.24, 2.44, -2.11], "As88": [2.5, -0.63, -2.08], "As103": [2.47, 2.18, 0.84], "As101": [-3.2, 2.02, 0.97], "In75": [-1.82, 0.89, -3.49], "As86": [-3.44, -0.61, -2.03], "As84": [-0.21, -3.52, -2.01], "In91": [-1.85, 3.74, -0.5], "Ga80": [1.13, -2.05, -3.55], "As104": [2.32, -3.51, 0.99], "P115": [-0.42, 2.22, 3.88], "In90": [3.99, -2.1, -0.5]}}, {"charge": "−1", "net_spin_moment_mu_B": 1, "atoms": [{"atom": "H193", "bonds_angstrom": {"Ga95": 1.587}, "iao_charge": -0.12}, {"atom": "In92", "bonds_angstrom": {"As102": 2.682, "As86": 2.688, "As84": 2.701}, "bond_angles_degrees": [101.7, 101.9, 103.3], "iao_charge": 0.14, "iao_charge_in_the_clean_stack": 0.25}], "new_bonds_angstrom": {"Ga95–H193": 1.59, "In107–In112": 3.07}, "largest_move_of_a_host_atom_angstrom": {"within 5 Å": 0.63, "beyond": 0.14}, "hirshfeld_spins": {"In92": 0.28, "In112": 0.07, "In107": 0.06, "As86": 0.06}, "hyperfine_couplings_MHz": [{"atom": "In92", "isotope": "In-115", "isotropic": 3956.7, "principal_values": [3884.9, 3886.7, 4098.3]}, {"atom": "In112", "isotope": "In-115", "isotropic": 539.1, "principal_values": [515.1, 525.3, 576.9]}, {"atom": "As102", "isotope": "As-75", "isotropic": 185.5, "principal_values": [169.4, 172.9, 214.2]}, {"atom": "In107", "isotope": "In-115", "isotropic": 160.3, "principal_values": [139.3, 148.8, 193.0]}], "localised_orbitals": [{"eV": 0.64, "spin": "up", "filling": 1.0, "share_on_the_near_atoms": 0.58, "largest_shares": {"In92": 0.22, "In112": 0.07, "In107": 0.06, "As86": 0.06}}, {"eV": 1.25, "spin": "down", "filling": 0.0, "share_on_the_near_atoms": 0.51, "largest_shares": {"In92": 0.2, "In112": 0.05, "In107": 0.05, "H193": 0.05}}], "included_correction_for_periodic_images_eV": 0.01}, {"charge": "−2", "net_spin_moment_mu_B": 0, "atoms": [{"atom": "H193", "bonds_angstrom": {"Ga95": 1.582}, "iao_charge": -0.11}], "new_bonds_angstrom": {"In92–In107": 3.05, "Ga95–H193": 1.58, "In107–In112": 2.95}, "largest_move_of_a_host_atom_angstrom": {"within 5 Å": 0.87, "beyond": 0.18}, "localised_orbitals": [{"eV": 0.85, "spin": "both", "filling": 1.0, "share_on_the_near_atoms": 0.57, "largest_shares": {"In92": 0.17, "In112": 0.1, "In107": 0.07, "As86": 0.06}}], "included_correction_for_periodic_images_eV": 0.06}], "hydrogen's_vibrations_in_r²SCAN": {"charge": "0", "stretches_with_only_that_bond's_atoms_moving_per_cm": [{"bond": "Ga95–H193", "length_angstrom": 1.57, "with_H": {"harmonic": 1837, "anharmonic_fundamental": 1759}, "with_D": {"harmonic": 1309, "anharmonic_fundamental": 1269}}], "harmonic_modes_of_its_H_with_all_other_atoms_held_per_cm": [460, 522, 1825], "their_zero_point_energy_eV": {"H": 0.174, "D": 0.123}}, "higher_forms_with_the_passivant": {"charge +2": {"HSE06": [{"eV_higher": 0.14, "net_spin_moment_mu_B": 0, "new_bonds_angstrom": {"Ga95–H193": 1.61}}], "r²SCAN": [{"eV_higher": 0.1, "net_spin_moment_mu_B": 0, "new_bonds_angstrom": {"In92–H193": 2.03, "In107–H193": 2.06}}, {"eV_higher": 0.17, "net_spin_moment_mu_B": 0, "new_bonds_angstrom": {"Ga95–H193": 1.61}}]}, "charge +1": {"HSE06": [{"eV_higher": 0.11, "net_spin_moment_mu_B": 1, "new_bonds_angstrom": {"In107–H193": 2.0, "In112–H193": 1.99}}], "r²SCAN": [{"eV_higher": 0.1, "net_spin_moment_mu_B": 1, "new_bonds_angstrom": {"In107–H193": 1.99, "In112–H193": 1.98}}]}, "charge 0": {"r²SCAN": [{"eV_higher": 0.49, "net_spin_moment_mu_B": 0, "new_bonds_angstrom": {"In92–Ga95": 2.94, "In107–H193": 1.99, "In112–H193": 1.98}}, {"eV_higher": 0.58, "net_spin_moment_mu_B": 0, "new_bonds_angstrom": {"In92–In107": 3.01, "In107–H193": 2.14, "In112–H193": 1.81}}]}, "charge −1": {"r²SCAN": [{"eV_higher": 0.56, "net_spin_moment_mu_B": 1, "new_bonds_angstrom": {"In92–Ga95": 2.99, "In107–H193": 1.97, "In112–H193": 1.95}}]}, "charge −2": {"r²SCAN": [{"eV_higher": 0.49, "net_spin_moment_mu_B": 0, "new_bonds_angstrom": {"In92–In107": 2.97, "In107–H193": 2.09, "In112–H193": 1.81}}]}}, "charges_tried_and_not_held_with_the_passivant": {"r²SCAN": {"−3": "an electron lay in the stack's own empty states, wholly or in part", "−4": "an electron lay in the stack's own empty states, wholly or in part"}}, "run_times": ["r²SCAN relaxation in our DFT code, 47 runs (191 to 193 atoms): 85 to 1,488 s each on 16 vCPUs (AMD EPYC, AMD EPYC 9755, Intel Xeon, Intel Xeon 6975P-C).", "search of the defect's forms with the learned potential PET-MAD, 6 runs (191 to 193 atoms): 126 to 242 s each on 16 vCPUs (AMD EPYC, Intel Xeon).", "r²SCAN single point with a search for lower states in our DFT code, 11 runs (191 to 193 atoms): 123 to 430 s each on 32 vCPUs (AMD EPYC, Intel Xeon).", "r²SCAN rough single points on the proposed forms in our DFT code, 15 runs (191 to 193 atoms): 102 to 618 s each on 16 vCPUs (AMD EPYC, Intel Xeon).", "r²SCAN relaxation in our DFT code, 29 runs (191 to 193 atoms): 188 to 1,430 s each on 32 vCPUs (AMD EPYC, AMD EPYC 9755, Intel Xeon).", "relaxations with a learned potential, and not DFT, 30 runs (191 to 193 atoms): 4 to 12 s each on one shared H100.", "HSE06 relaxation in our DFT code, 17 runs (191 to 193 atoms): 271 to 2,275 s each on 32 vCPUs (AMD EPYC, AMD EPYC 9755, Intel Xeon).", "HSE06 single point with a search for lower states in our DFT code (192 atoms): 58 s on one H200.", "HSE06 single point with a search for lower states in our DFT code, 15 runs (191 to 193 atoms): 59 to 78 s each on one H100.", "r²SCAN relaxation in our DFT code, 29 runs (191 to 193 atoms): 12 to 54 s each on one H100.", "r²SCAN single point with a search for lower states in our DFT code, 5 runs (192 atoms): 17 to 23 s each on one H100.", "HSE06 relaxation in our DFT code, 8 runs (192 atoms): 20 to 43 s each on one H100.", "HISS single point with a search for lower states in our DFT code, 13 runs (191 to 192 atoms): 76 to 101 s each on one H100.", "TASK single point with a search for lower states in our DFT code, 12 runs (191 to 192 atoms): 17 to 27 s each on one H100.", "TASK single point with a search for lower states in our DFT code (192 atoms): 143 s on 32 vCPUs (AMD EPYC).", "r²SCAN displacements of hydrogen in our DFT code (192 atoms): 1,233 s on 16 vCPUs (Intel Xeon 6975P-C)."]}